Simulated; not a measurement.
{"material": "amorphous Sn₅₅Si₂₈In₁₇ oxide", "family": "amorphous oxide semiconductors", "design": {"base": "Sn", "second": "In", "second_percent": 17, "third": "Si", "third_percent": 28, "fourth": null, "fourth_percent": 0}, "nominal_atomic_percent": {"In": 5.83, "O": 65.69, "Si": 9.61, "Sn": 18.87}, "method": "One cell of this glass, which learned potentials quenched from the melt and DFT then relaxed. One cell's values scatter about the glass's. Springs kept the hot anions from pairing. So fast a quench leaves more disorder than a real glass has, and the composition may really crystallise or unmix. VASP then calculated the cells in r²SCAN+rVV10 at one k-point, without spin. A cell counts as relaxed if no force is over 0.15 eV/Å. A learned potential proposes how the ions follow a strain or a field, and directions in which it slides are pinned. That can leave one cell's modulus a fifth too high. The moduli are Voigt's averages, an upper bound. Neighbours are counted within 1.32 times the cation's usual distance to its three nearest anions, and their means are over the cations. The mean bond length averages each kind of bond's median. The formation energy is from the elements' crystals and molecules, whose runs had their own cutoff and k-meshes, with no correction. The electrons' responses are plain r²SCAN's. ε∞ is from our DFT code, by perturbation theory on a 3×3×3 mesh, with the cells as VASP had relaxed them. The ions' part of κ is VASP's, with Born charges from a finite field at one k-point. The spectrum is VASP's, of independent electrons on a 3×3×3 mesh, with the empty bands raised by HSE06's shift. Tauc's line is fitted where α is 30,000 to 200,000 per cm, and no gap is given where it ends well below the cells' lowest transitions. The index is at 633 nm, from our DFT code's ε∞, with that spectrum's dispersion.", "check_against_measurements": {"summary": "Against measurements on dense films and bulk glasses of oxides and oxynitrides, this method's mean error, and its root-mean-square error in a change, were: density 1% low and 5% (45 cases); Young's modulus 18% low and 21% (29 cases); index 1% high and 3% (34 cases); dielectric constant κ 3% low and 37% (76 cases); Tauc gap 13% low and 23% (31 cases, and 1 with no value). Over amorphous materials of all sorts, they were 1% high and 2% for 50 bond lengths, and 1% high and 13% for 53 coordination numbers. No formation energy or thermal conductivity was compared. Those cases had ε∞ from VASP's finite field at one k-point, so the index and κ with our DFT code's ε∞ haven't been compared with measurements.", "properties": {"density": {"bar": "met", "least_change_taken_as_resolved": "12%"}, "Young's modulus": {"bar": "missed, with an error in a change of 21% (23% among films), against a bar of 11% and 64% for predicting no change", "least_change_taken_as_resolved": "26%"}, "refractive index": {"bar": "missed, with an error in a change of 4.1% among films, against a bar of 3.5% and 19% for predicting no change", "least_change_taken_as_resolved": "7%"}, "dielectric constant κ": {"bar": "missed, with an error in a change of 37% (45% among films), against a bar of 15% and 90% for predicting no change", "least_change_taken_as_resolved": "57%"}, "mean bond length": {"bar": "missed, with an error in a change of 2.7% among films, against a bar of 2% and 22% for predicting no change", "least_change_taken_as_resolved": "4%"}, "mean coordination number": {"bar": "missed, with an error in a change of 13% (15% among films), against a bar of 10% and 69% for predicting no change", "least_change_taken_as_resolved": "17%"}}}, "atoms_in_the_cell": {"In": 6, "O": 67, "Si": 10, "Sn": 19}, "density_g_per_cm3": 5.602, "youngs_modulus_gpa": 114.946, "mean_coordination": 5.429, "mean_bond_length_angstrom": 2.002, "formation_energy_ev_per_atom": -2.061, "static_dielectric_constant": 12.779, "refractive_index": 1.968, "bulk_modulus_gpa": 100.297, "shear_modulus_gpa": 43.906, "electronic_dielectric_constant": 3.736, "hse06_gap_between_levels_at_gamma_ev": 2.829, "failures": [], "structure_from_the_learned_potential": {"cubic_cell_side_angstrom": 10.857, "positions_angstrom": {"In": [[9.197, 0.852, 10.801], [9.519, 6.253, 0.148], [0.456, 3.068, 4.763], [6.911, 0.556, 2.854], [5.187, 8.683, 5.327], [6.929, 9.002, 8.289]], "O": [[1.456, 4.879, 5.451], [7.253, 9.313, 2.406], [1.505, 9.564, 2.458], [2.359, 7.013, 1.379], [1.437, 4.009, 9.24], [9.626, 7.562, 9.113], [9.747, 4.998, 9.364], [0.517, 9.622, 8.257], [4.971, 7.588, 3.328], [5.853, 2.213, 4.12], [6.252, 2.194, 10.3], [1.732, 10.657, 10.556], [10.583, 2.697, 0.245], [10.643, 7.443, 1.458], [9.828, 9.7, 10.292], [5.532, 0.45, 1.236], [8.632, 2.391, 9.324], [3.239, 9.087, 8.573], [5.448, 8.03, 9.453], [7.981, 1.708, 6.35], [8.772, 9.649, 7.747], [6.799, 5.361, 5.524], [4.964, 7.085, 6.651], [8.047, 1.755, 1.552], [4.575, 0.193, 9.891], [9.106, 4.479, 1.444], [5.738, 4.987, 8.109], [7.262, 10.586, 10.036], [5.6, 2.005, 7.649], [5.676, 10.134, 7.156], [8.231, 4.148, 7.342], [7.934, 7.063, 3.232], [5.312, 3.279, 1.421], [1.874, 8.051, 6.012], [2.263, 0.873, 8.108], [9.12, 3.593, 4.829], [5.012, 6.621, 0.656], [3.282, 1.119, 2.75], [10.434, 2.895, 6.904], [9.384, 6.312, 5.735], [10.297, 10.695, 1.559], [1.44, 7.997, 10.09], [0.846, 0.725, 4.727], [4.05, 0.743, 6.066], [6.858, 4.611, 2.871], [7.592, 7.033, 0.303], [3.318, 4.255, 2.218], [7.357, 6.765, 7.934], [4.179, 4.696, 5.017], [10.765, 1.092, 9.147], [0.709, 5.001, 1.268], [0.072, 2.808, 2.804], [0.411, 6.466, 7.377], [6.263, 10.495, 4.601], [10.531, 5.792, 3.49], [1.74, 6.923, 3.588], [3.481, 9.541, 4.374], [7.127, 4.547, 10.248], [3.217, 4.201, 7.409], [7.2, 8.263, 5.766], [2.985, 6.34, 8.932], [8.801, 10.856, 3.969], [2.504, 2.669, 5.192], [3.042, 2.215, 0.324], [3.778, 9.216, 1.063], [3.862, 4.396, 10.218], [10.249, 8.638, 4.366]], "Si": [[10.605, 3.676, 1.525], [3.774, 3.559, 0.799], [8.889, 3.011, 6.35], [2.839, 4.672, 8.924], [0.874, 6.351, 2.242], [1.183, 0.149, 9.023], [6.16, 6.044, 6.823], [9.844, 9.143, 8.779], [6.031, 0.613, 10.543], [2.888, 4.151, 5.82]], "Sn": [[8.213, 8.914, 4.258], [6.101, 1.154, 5.893], [0.5, 6.796, 5.218], [6.182, 6.234, 9.826], [4.966, 3.89, 3.409], [3.429, 0.381, 0.926], [9.316, 6.064, 7.725], [6.436, 7.553, 1.919], [10.546, 3.121, 9.074], [1.801, 7.826, 7.958], [0.546, 9.197, 0.668], [10.702, 10.435, 3.48], [3.483, 7.754, 10.487], [7.29, 3.522, 1.108], [4.027, 0.035, 7.981], [8.365, 5.382, 4.184], [3.099, 8.258, 2.851], [6.871, 3.182, 8.649], [2.834, 0.642, 4.554]]}}, "structure_relaxed_by_dft": {"cubic_cell_side_angstrom": 10.84, "positions_angstrom": {"In": [[9.172, 0.846, 10.779], [9.501, 6.237, 0.14], [0.455, 3.067, 4.76], [6.9, 0.553, 2.851], [5.163, 8.678, 5.329], [6.924, 8.99, 8.286]], "O": [[1.45, 4.875, 5.455], [7.246, 9.301, 2.396], [1.501, 9.546, 2.449], [2.359, 6.992, 1.368], [1.439, 4.004, 9.244], [9.601, 7.553, 9.088], [9.737, 4.982, 9.344], [0.524, 9.603, 8.235], [4.964, 7.579, 3.327], [5.844, 2.226, 4.13], [6.243, 2.19, 10.282], [1.722, 10.639, 10.543], [10.573, 2.673, 0.242], [10.626, 7.42, 1.448], [9.811, 9.683, 10.267], [5.52, 0.446, 1.242], [8.613, 2.389, 9.307], [3.233, 9.091, 8.542], [5.424, 8.02, 9.451], [7.961, 1.699, 6.356], [8.761, 9.643, 7.711], [6.788, 5.35, 5.506], [4.941, 7.078, 6.643], [8.034, 1.747, 1.55], [4.563, 0.193, 9.88], [9.099, 4.458, 1.439], [5.724, 4.976, 8.092], [7.25, 10.561, 10.018], [5.576, 2.021, 7.633], [5.682, 10.134, 7.159], [8.221, 4.148, 7.331], [7.925, 7.055, 3.227], [5.307, 3.26, 1.43], [1.887, 8.034, 5.995], [2.265, 0.894, 8.106], [9.103, 3.581, 4.82], [5.007, 6.59, 0.671], [3.27, 1.135, 2.736], [10.422, 2.892, 6.891], [9.369, 6.307, 5.721], [10.261, 10.672, 1.563], [1.441, 7.986, 10.072], [0.842, 0.732, 4.722], [4.038, 0.734, 6.055], [6.855, 4.615, 2.858], [7.577, 7.022, 0.297], [3.318, 4.269, 2.218], [7.338, 6.755, 7.926], [4.184, 4.708, 5.021], [10.735, 1.082, 9.111], [0.722, 4.976, 1.265], [0.083, 2.783, 2.806], [0.409, 6.464, 7.37], [6.23, 10.483, 4.592], [10.513, 5.767, 3.48], [1.737, 6.905, 3.578], [3.458, 9.535, 4.366], [7.119, 4.543, 10.234], [3.213, 4.185, 7.401], [7.18, 8.251, 5.765], [2.989, 6.329, 8.921], [8.784, 10.839, 3.987], [2.518, 2.675, 5.165], [3.037, 2.215, 0.313], [3.773, 9.198, 1.064], [3.881, 4.392, 10.202], [10.24, 8.619, 4.372]], "Si": [[10.597, 3.654, 1.523], [3.773, 3.557, 0.801], [8.873, 3.002, 6.344], [2.845, 4.66, 8.916], [0.88, 6.33, 2.228], [1.183, 0.15, 9.003], [6.142, 6.035, 6.807], [9.83, 9.134, 8.749], [6.019, 0.61, 10.531], [2.89, 4.151, 5.813]], "Sn": [[8.203, 8.894, 4.262], [6.085, 1.15, 5.891], [0.503, 6.786, 5.206], [6.158, 6.218, 9.811], [4.968, 3.901, 3.413], [3.419, 0.381, 0.92], [9.297, 6.052, 7.709], [6.431, 7.545, 1.917], [10.537, 3.106, 9.059], [1.811, 7.811, 7.942], [0.535, 9.179, 0.664], [10.682, 10.419, 3.48], [3.476, 7.732, 10.48], [7.282, 3.512, 1.104], [4.023, 0.046, 7.971], [8.362, 5.374, 4.17], [3.093, 8.244, 2.85], [6.859, 3.181, 8.632], [2.829, 0.655, 4.54]]}}, "run_times": ["r²SCAN response to a field in our DFT code, 4 runs (99 to 102 atoms): 26 to 32 s each on one H100."]}